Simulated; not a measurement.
{"fragment": "CoCl", "formula": "CoCl", "covered_by": "N(CH3)2*, 4 in the cell, or 3.4 a nm²", "face": "CoSi(100)", "about": "Part of a network of reactions for the thermal atomic layer deposition of CoSi on itself. The slab was cut from the crystal at rev-vdW-DF2's lattice (a = 4.419 Å), and is 7.5 Å thick, with its lowest 50% of atoms held and Co and Si outermost. In rev-vdW-DF2 it had the lowest surface energy, by only 1 to 3%, of 29 endings of 6 low-index faces that aren't polar, each in its smallest cell, at chemical potentials midway between those of the film's equilibria with its two neighbouring solids. In rev-vdW-DF2's tests of this slab with Cl, CO and an adatom, a finer k-mesh than the energies' moved an energy of adsorption by up to 0.008 eV (0.5%), a wider cell (where the site was the same) by 0.005 eV (0.3%), and more held layers by 0.01 eV (0.7%), where the percentages are of those energies' mean size. The clean slab has no moment in rev-vdW-DF2, but r²SCAN+rVV10 has a magnetic state that is 20 meV an atom lower, which isn't used.", "method": "Plane-wave PAW DFT in our DFT code. rev-vdW-DF2 made the structures and vibrations, from starts that learned potentials proposed, and r²SCAN+rVV10, optB88-vdW and RPBE are single points on those structures. optB88-vdW is close kin to rev-vdW-DF2, so their agreement shows little. RPBE has no dispersion, so it binds large fragments too weakly, to the slab and to each other. A star marks what is adsorbed. Energies are electronic, with no zero-point energy unless they say so. PET-MAD ran with D3 dispersion. The slab is Co48Si48, with its lowest 48 atoms held, in a cell of 1.17 nm² by 25 Å, with a dipole correction. Its k-mesh is 2×2 shifted for structures and 3×3 for energies, which are extrapolated from a Gaussian smearing of 0.2 eV. Each energy had a search for lower electronic states. rev-vdW-DF2's also tested for a magnet, and the other methods have spin only where it found one. In a bond or a structure the slab's atoms are marked (s) and the layer's (l), and z is from the slab's highest atom under the layer alone. Atoms count as bonded within 1.22 times the sum of their covalent radii plus 0.1 Å, and hollows of different stacking aren't told apart. Wavenumbers are with the slab held still, so by the reduced mass the stretch of a bond to one of its atoms is too low, by up to about half where that atom is much the lighter. The layer is held still too, so the stretch of a heavy atom's bond to one of its light atoms can be several times too low. The layer's copies are spectators, and whatever the equation names is added to them. Every structure has that same count, which stay whole on the slab but are arranged anew, and its energy is taken against the layer alone, as its own search arranged it, which needn't be the lowest way. What is added can squeeze the spectators into the rest of a small cell, which can cost more than on a wide face at this coverage. Only a metal atom that is added, bare or in a complex, may bond to spectators, and not if one of its ligands is their like. Any other bond to one counts as another species, and so as another step. Whether such a layer would form, or last at a process's temperature, isn't tested here.", "the_layer_alone_in_rev-vdW-DF2": {"copies_by_their_bonds": {"N to 1 Co and 1 Si": 4}}, "known_errors": ["Against 9 binding energies of H, O and small molecules on Ru, Rh and Ir, derived from measurements, the mean absolute error was 0.33 eV (29% of the mean size) in rev-vdW-DF2, 0.49 (43%) in r²SCAN+rVV10, 0.33 (29%) in optB88-vdW and 0.29 (25%) in RPBE. In rev-vdW-DF2, all of them were too strong. RPBE's error is mostly that of NH₃ and two alkanes, which it binds too weakly or not at all. In rev-vdW-DF2, 7 differences between them of over 0.2 eV (0.61 on average) were 25% off, and 100% had the right sign. So rev-vdW-DF2 missed our pass mark (0.2 eV and 25%, with differences under 50% off and 85% right in sign). Trends between faces are barely tested. No measured case had a halogen, a precursor or a large ligand, or was on Mo or a compound.", "In all 26 whole reactions that were checked against tabulated enthalpies (of metal halides, carbonyls and RuO₄), all four methods put the way from the gaseous precursor to the film too far uphill, by a mean 1.6 to 1.9 eV a molecule (47% to 57% of the mean size). Their spread doesn't show this error, and how it's shared among the steps is unknown.", "That check is of clean faces. Among spectators only two values were checked, water's binding among O on Ru and CO's barrier to burning among O on Rh (with 0.44 of a layer, against the measured 0.5), and the mean absolute error was 0.18 eV (20% of the mean size) in rev-vdW-DF2, 0.33 (37%) in r²SCAN+rVV10, 0.18 (21%) in optB88-vdW and 0.27 (30%) in RPBE. These are too few for a pass.", "A lower arrangement may exist. A fragment that is no step's reactant has seldom had such a start.", "Of 161 random states and tops on covered faces, a search twice as long from another seed found one lower by over 0.1 eV for 29 (18%), by 1.12 eV at most, and only a higher one for 25. It found one for 1 of the 2 that had none.", "In 14 random cases with no spin in the narrower cells, VASP's r²SCAN+rVV10 gave the saddles' heights over their two ends within 0.008 eV of this program's on average (1.0% of their mean size), and 0.04 eV at worst."], "search": "The learned potential PET-MAD relaxed 68 starts, and then 32 changes to the lowest. Some were set aside, as a spectator broke up (1 start). Another learned potential relaxed the lowest again. DFT relaxed 3 of the proposed structures.", "reaction": "Co(solid) + HCl(g) → CoCl* + 0.5 H2(g)", "its_energy_eV": {"covered": {"rev-vdW-DF2": -1.19, "r²SCAN+rVV10": -1.13, "optB88-vdW": -1.26, "RPBE": -0.68, "range": "0.58 eV, 54% of their mean size (0.13 eV without RPBE)", "signs": "agree"}, "clean": {"rev-vdW-DF2": -0.84, "optB88-vdW": -0.91, "RPBE": -0.59}}, "rise_from_the_clean_face_eV": {"rev-vdW-DF2": -0.35, "r²SCAN+rVV10": -0.46, "optB88-vdW": -0.35, "RPBE": -0.09, "range": "0.37 eV, 118% of their mean size (0.11 eV without RPBE)", "signs": "agree"}, "in_rev-vdW-DF2": {"bonded": "Co to 3 Co and 2 Si; Cl to 1 Co; Co to a spectator's N", "bonded_on_the_clean_face": "Co to 3 Co and 2 Si; Cl to 1 Co", "bonds_to_the_slab_Å": {"Co1–Si(s)": [2.17, 2.29], "Co1–Co(s)": [2.52, 2.55, 2.67], "Cl2–Co(s)": [2.39]}, "own_bonds_Å": {"Co1–Cl2": 2.19}, "bader_charge_e": -0.43, "bader_charges_e": {"Co1": 0.12, "Cl2": -0.55}, "work_function_eV": {"the_layer_alone": 3.45, "with_it": 3.72}, "wavenumbers_cm-1": "99 131 160 215 280 323", "to_the_nearest_spectators_Å": ["Co1–N(l) 1.94", "Cl2–H(l) 2.60", "Cl2–H(l) 2.85"], "structure_Å": "Co1 0.00 0.00 1.03; Cl2 0.77 1.64 2.27; Co(s) 0.36 -1.65 -1.03; Si(s) -0.72 0.61 -0.92; Si(s) 1.99 -0.13 -0.11; Co(s) 0.91 2.06 -0.08; Co(s) -2.07 -1.09 0.02; N(l) -1.50 -0.88 1.88; H(l) 2.11 3.83 1.85; H(l) -0.46 4.05 3.14"}, "notes": ["The solid metal has r²SCAN+rVV10's own change with spin, which is larger than rev-vdW-DF2's. So no energy against it is given in that method where the surface takes rev-vdW-DF2's."], "notes_on_the_results": {"doubts": ["CoCl* on the clean face has a moment, but r²SCAN+rVV10 would make the whole slab a magnet. So that method ran without spin, and its energy includes rev-vdW-DF2's change with spin, of -0.07 eV."]}, "run_times": ["a search for a fragment's layers with the learned potential PET-MAD (168 atoms): 3,840 s on 16 vCPUs (AMD EPYC).", "anneals by molecular dynamics, and relaxations with a learned potential, and not DFT (132 atoms): 106 s on one shared H100.", "relaxations with a learned potential, and not DFT, 2 runs (132 to 134 atoms): 1 s each on one shared H100.", "rev-vdW-DF2 relaxation of a slab in our DFT code, 7 runs (132 to 134 atoms): 97 to 348 s each on 16 vCPUs (AMD EPYC, Intel Xeon).", "rev-vdW-DF2 single point on a slab in our DFT code, with a search for lower electronic states, 3 runs (132 to 134 atoms): 47 to 907 s each on 16 vCPUs (Intel Xeon).", "a search for a fragment's poses with the learned potential PET-MAD (98 atoms): 263 s on 16 vCPUs (AMD EPYC).", "a search for a fragment's poses among spectators with the learned potential PET-MAD (134 atoms): 416 s on 16 vCPUs (Intel Xeon).", "r²SCAN+rVV10 single point on a slab in our DFT code, with a search for lower electronic states, 2 runs (132 to 134 atoms): 137 to 278 s each on 16 vCPUs (AMD EPYC).", "optB88-vdW single point on a slab in our DFT code, with a search for lower electronic states, 2 runs (132 to 134 atoms): 74 to 78 s each on 16 vCPUs (AMD EPYC).", "RPBE single point on a slab in our DFT code, with a search for lower electronic states, 2 runs (132 to 134 atoms): 57 to 139 s each on 16 vCPUs (AMD EPYC, Intel Xeon).", "rev-vdW-DF2 force constants of an adsorbate by finite differences in our DFT code (134 atoms): 324 s on 16 vCPUs (Intel Xeon)."]}